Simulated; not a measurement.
{"formula": "Ba2Au2Bi", "space_group": "Immm", "property": "Mössbauer parameters", "of": {"nucleus": "197Au"}, "method": {"name": "r²SCAN+rVV10", "program": "dft", "known_error": "Those of linear gold(I) were 11 to 38% too small, and those of square-planar gold(III) up to 1.9 mm/s off, most of all where the measured one is near zero."}, "notes": ["Spin–orbit coupling is left out, which can move the gradients at and beside Au and Bi. In our tests it moved some heavy elements' by next to nothing, and Bi's in Bi₂Se₃ by over half.", "The line was fitted to shifts from −1.47 to +2.45 mm/s, so one outside that range may be further off."], "structure": {"cell": {"a": 5.024, "b": 6.791, "c": 9.032}, "sites": [["Ba", "4i", 0, 0, 0.2924], ["Au", "4g", 0, 0.2946, 0], ["Bi", "2b", 0, 0.5, 0.5]], "relaxed_in": "r²SCAN+rVV10", "starting_structure": "a calculated one from the Alexandria database"}, "values": {"sites": {"Au": {"isomer_shift_mm_per_s": null, "quadrupole_splitting_mm_per_s": 4.02, "Vzz_1e21_V_per_m2": 37.2, "asymmetry": 0.35, "Vzz_axis": "along c"}}}, "ground_state": {"method": "r²SCAN+rVV10", "program": "dft", "energy_above_hull_meV_per_atom": 63, "magnetic_order": "none"}, "notes_on_the_results": {"notes": ["The parameters are for atoms at rest. Velocities are for the γ ray of 77.3 keV. The splitting has the sign of eQVzz, for the ground level's tabulated quadrupole moment Q of +547 mb (Stone, IAEA, INDC(NDS)-0833, 2021).", "At Au the isomer shift comes out as +6.09 mm/s.", "By Löwdin's projections in the DFT code, Au's d orbitals hold 9.71 electrons, and dxy + dx²−y² − (dxz + dyz)/2 − dz² is +0.01, with z along the axis of Vzz. These counts move charge from anions to cations, so they compare only between sites with like neighbours, and to about 0.03 electron. A positive imbalance makes Vzz more positive, but uneven p orbitals, which aren't counted, often outweigh it.", "The isomer shift is against a source in Pt, from the density at the nucleus by a straight line that is fitted to the measured shifts of 12 sites. It misses those by nearly a fifth of their range, so the shift isn't given as a value."]}, "run_times": {"this_property": ["r²SCAN+rVV10 single point with electric field gradients (5 atoms, 2,592 k-points): 94 s on 4 vCPUs (Intel Xeon).", "r²SCAN+rVV10 single point with electric field gradients on a coarser k-mesh as a check (5 atoms, 1,440 k-points): 24 s on 4 vCPUs (Intel Xeon).", "r²SCAN+rVV10 single point (5 atoms, 576 k-points): 22 s on 4 vCPUs (AMD EPYC).", "Together these used 9.3 vCPU-minutes."]}}